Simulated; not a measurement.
{"formula": "Sr2FeIr", "space_group": "R3m", "property": "Bader charges", "method": {"name": "r²SCAN+rVV10, with Bader's analysis of the density", "program": "our DFT code", "known_error": "In our tests on over 100 crystals, our DFT code's and VASP's mean charges of an element differed by 0.01 e in the median, and by about 0.3 e at most, in perchlorates, where our DFT code's match a calculation with all the electrons."}, "notes": ["A Bader charge is not an oxidation state: in a salt it's usually smaller, and in an alloy it also counts how the atoms share the space.", "Our own script averages the atoms' charges, and gives any maximum of the density on a bond between two like atoms of a non-metal or metalloid to those atoms.", "Electrons between the atoms, as in an electride, count as an atom's unless the density has a maximum there.", "The values leave out spin–orbit coupling.", "The remaining notes are on the crystal's structure and ground state.", "r²SCAN puts the magnetic metals Cr, Fe and Co too low in energy beside many of their compounds, so one that has been made can seem unstable, most of all where that element is among its competing phases.", "r²SCAN+rVV10 can give a metal moments that are too large, or that the real one lacks, and can choose the wrong order."], "caution": "The crystal's structure or ground state is in some doubt; see the notes after the results.", "structure": {"cell": {"a": 4.193, "c": 24.615}, "sites": [["Sr", "3a", 0, 0, 0], ["Sr", "3a", 0, 0, 0.1714], ["Fe", "3a", 0, 0, 0.4186], ["Ir", "3a", 0, 0, 0.7528]], "relaxed_in": "r²SCAN+rVV10", "starting_structure": "a calculated one from the Alexandria database"}, "values": {"mean_charges_e": {"Sr": 0.97, "Fe": -0.08, "Ir": -1.87}, "mean_basin_volumes_Å3": {"Sr": 34.4, "Fe": 20.6, "Ir": 35.3}}, "ground_state": {"method": "r²SCAN+rVV10", "program": "our DFT code", "energy_above_hull_meV_per_atom": 67, "magnetic_order": "antiferromagnetic"}, "notes_on_the_results": {"notes": ["The remaining notes are on the crystal's structure and ground state.", "A non-collinear magnetic order, of which none was calculated, is likely to be lower.", "In its magnetic order, a distortion strains the crystal by up to 2.9% and shifts atoms by up to 0.10 Å, which is averaged out in the structure that is given."]}, "run_times": {"this_property": ["Our DFT code, r²SCAN+rVV10 single point with Bader charges (16 atoms, 192 k-points, spin-polarised): 2.3 min on 16 vCPUs (AMD EPYC)."]}}